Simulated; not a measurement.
{"formula": "Ca8Ga2Sn", "space_group": "C2/m", "property": "plasma frequency and Fermi velocity", "method": {"name": "r²SCAN", "program": "The DFT code and BoltzTraP2 26.3.1", "known_error": "In our tests on 28 metals, its plasma frequencies missed the measured ones by 13% in the median and were mostly too high, most of all in the magnets Fe and FeSn, at 1.7 and 2.6 times the measured."}, "notes": ["BoltzTraP2 interpolated the bands from 463 irreducible k-points. The sums over the Fermi surface are at 300 K, without spin–orbit coupling. The plasma frequency is Drude's, unscreened. All electrons are taken to have one mean free path λ, which isn't calculated. Correlations that make electrons heavier are left out.", "These are the figures of the magnetic order that is given, and can change much with that order."], "caution": "The crystal's structure or ground state is in some doubt; see the notes after the results.", "values": {"plasma_frequency_eV": 1.92, "rms_fermi_velocity_1e5_m_per_s": 3.34, "resistivity_times_mean_free_path_1e-16_ohm_m2": 47.5, "lowest_plasma_frequency_eV": 1.7, "highest_plasma_frequency_eV": 2.1, "resistivity_times_mean_free_path_along_best_axis_1e-16_ohm_m2": 40.1, "resistivity_times_mean_free_path_along_worst_axis_1e-16_ohm_m2": 57.1, "spin_polarisation_of_current_percent": 48}, "structure": {"cell": {"a": 18.641, "b": 5.278, "c": 7.552, "beta": 111}, "sites": [["Ca", "4i", 0.0983, 0, 0.4562], ["Ca", "4i", 0.1721, 0, 0.9591], ["Ca", "4i", 0.3, 0, 0.6926], ["Ca", "4i", 0.4702, 0, 0.2192], ["Ga", "4i", 0.3204, 0, 0.3091], ["Sn", "2a", 0, 0, 0]], "relaxed_in": "r²SCAN", "starting_structure": "a calculated one from the Alexandria database"}, "ground_state": {"method": "r²SCAN", "program": "dft", "energy_above_hull_meV_per_atom": 30, "magnetic_order": "ferromagnetic", "kind_of_order_is_decided_in_this_method": false}, "notes_on_the_results": {"notes": ["The plasma frequency is 2.10 eV along b, 1.94 at 25° from [101] and 1.70 at 23° from [10−1], with a root mean square of 1.92.", "The resistivity times λ is 40.1 × 10⁻¹⁶ Ω m² along b, 48.3 at 32° from the normal to the ab plane and 57.1 at 14° from [10−1], with a harmonic mean of 47.5.", "The mean plasma frequency is 1.65 eV for the majority spin and 0.98 eV for the minority spin, which add in squares. In these sums the two spins have 0.30 and 0.10 states per eV and atom, with root-mean-square velocities of 3.33 and 3.40 × 10⁵ m/s. With one relaxation time, the current's spin polarisation is 48%, in favour of the majority spin.", "The remaining notes are on the crystal's structure and ground state.", "The magnetic order is undecided, since a rougher run with opposed spins, which are slight within the atomic spheres, ended near or below parallel spins and wasn't followed up. DFT often gives a metal weak moments that the real one lacks, so this one's may not be real."]}, "run_times": {"this_property": ["r²SCAN single point with band energies, 5 runs (11 atoms, 315 k-points, spin-polarised): from 47 s (bands at 70 k-points) to 73 s (bands at 320 k-points) on 16 vCPUs (AMD EPYC), summing to 5.3 min.", "BoltzTraP2, band interpolation and Boltzmann transport, 3 runs (11 atoms): from 3 s (8 bands, 70 irreducible k-points) to 4 s (9 bands, 463 irreducible k-points) on 4 vCPUs (AMD EPYC), summing to 10 s.", "Together these used 86 vCPU-minutes."]}}